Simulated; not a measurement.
{"formula": "Nb2AlC", "space_group": "P6_3/mmc", "property": "sound speeds, the Debye temperature, and rough estimates of the thermal conductivity", "method": {"name": "Christoffel's equation for sound, starting from the crystal as relaxed in AM05", "program": "VASP 6.6.1", "run_in": "AM05", "by_quantity": ["Debye temperature, longitudinal speed of sound, transverse speed of sound: AM05, from the elastic constants"], "in_general": "The elastic constants, from strained cells in the ground state's own method, give the speeds and the Debye temperature. Cahill's model gives the conductivity of a glass, and Slack's formula a rough one for the crystal, with no scattering calculated and the anharmonicity guessed from Poisson's ratio. In our test on 51 measured crystals, with r²SCAN's elastic constants, Slack's was typically off by a factor of 2.6, either way. The ground state's own program gives the stresses. Our own scripts fit the elastic constants to them, and apply the published formulas."}, "structure": {"cell": {"a": 3.083, "c": 13.869}, "sites": [["Nb", "4f", "1/3", "2/3", 0.5889], ["Al", "2c", "1/3", "2/3", 0.25], ["C", "2a", 0, 0, 0]], "relaxed_in": "AM05", "starting_structure": "a calculated one from the Materials Project"}, "values": {"longitudinal_sound_speed_of_a_polycrystal_in_km/s": 7.34, "shear_sound_speed_of_a_polycrystal_in_km/s": 4.35, "Debye_mean_of_the_sound_speeds_in_km/s": 4.81, "highest_sound_speed_in_any_direction_in_km/s": 7.57, "lowest_sound_speed_in_any_direction_in_km/s": 3.9, "acoustic_impedance_of_a_polycrystal_in_MRayl": 48.0, "Debye_temperature_from_the_elastic_constants_in_K": 590, "least_lattice_thermal_conductivity_at_300_K_by_Cahill's_model_in_W/(m_K)": 1.22, "lattice_thermal_conductivity_at_300_K_by_Slack's_formula_in_W/(m_K)": null}, "notes_on_the_results": {"notes": ["Sound, from the elastic constants by VASP's AM05: in a polycrystal 7.34 km/s lengthwise and 4.35 in shear, from a bulk modulus of 187 GPa, a shear modulus of 124 GPa and a density of 6.54 g/cm³. Its acoustic impedance is 48.0 MRayl.", "The three waves' speeds in km/s are 7.18, 4.77 and 4.27 along a; 6.90, 4.77 and 4.77 along c. Over all directions they range from 3.90 to 7.57.", "Debye temperature: 590 K, from a mean speed of 4.81 km/s, which is over the single crystal's directions and weights the slowest waves most.", "Cahill's model gives 1.22 W/(m K) at 300 K for the conductivity that its lattice would have as a glass, which is roughly the least that it could have.", "In AM05 it is a metal, whose electrons carry and scatter heat, so Slack's estimate is left out."]}, "run_times": {"this_calculation": ["The learned potential PET-OMat, finite-difference Hessian to precondition DFT's relaxation, 4 runs (8 atoms): 8 to 10 s each on 4 vCPUs (AMD EPYC), summing to 36 s.", "VASP, AM05 relaxation in a fixed cell for the elastic constants, 4 runs (8 atoms, 2,420 k-points): from 2.4 min (2 steps) to 21 min (3 steps) on 16 vCPUs, summing to 47 min.", "Together these used 12 vCPU-hours."]}}